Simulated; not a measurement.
{"formula": "Mn5(HPO4)2(PO4)2·4H2O", "space_group": "C2/c", "property": "relaxed structure and formation energy", "method": {"name": "r²SCAN+U (U = 1.7 eV on Mn)", "program": "dft", "known_error": "On oxides and halides with a U in our tests, it missed measured formation enthalpies by 0.03 eV per atom and volumes by 1% on average. Its competing phases and elements may have used any of our builds. Put on one zero, their energies agreed within 0.13 meV per atom in nine of ten, but about one magnetic run in fifty ended in another state."}, "notes": ["The hull is built from a list of measured and predicted phases of these elements, in the same method. Most of those were relaxed by a learned potential and then loosely by DFT, which in a few left the potential's cell as it was.", "The energies of the metals with a U, and of O₂, F₂ and Cl₂, each have a shift that is fitted to measured formation enthalpies.", "The formation energy leaves out zero-point energy, which matters with so much hydrogen.", "A label such as Mn1 counts that element's sites, in the structure's order.", "The formation energy is relative to Mn's fitted energy, H₂ molecules, black P (measured enthalpies usually start from red P or else from white P, which lies higher) and O₂'s fitted energy.", "Our list of phases has no other structure of this formula, so none was compared.", "In our tests on oxides of divalent Mn or Ni, the gap in r²SCAN with a U was mostly too narrow, by up to 1.8 eV.", "r²SCAN+U can choose the wrong magnetic order, or give one to a crystal that really has none."], "caution": "Some of these results are doubtful; see the notes after them.", "structure": {"cell": {"a": 17.586, "b": 9.121, "c": 9.518, "beta": 96.47}, "sites": [["Mn", "4e", 0, 0.1033, 0.25], ["Mn", "8f", 0.1744, 0.0285, 0.8648], ["Mn", "8f", 0.1824, 0.4117, 0.8149], ["H", "8f", 0.0224, 0.2806, 1.0121], ["H", "8f", 0.0329, 0.4511, 0.8571], ["H", "8f", 0.0653, 0.4086, 0.2781], ["H", "8f", 0.2029, 0.3681, 0.5206], ["H", "8f", 0.2343, 0.1538, 0.5862], ["P", "8f", 0.0829, 0.1802, 0.5892], ["P", "8f", 0.1602, 0.2615, 0.1275], ["O", "8f", 0.0122, 0.2873, 0.5799], ["O", "8f", 0.0749, 0.2683, 0.1568], ["O", "8f", 0.0767, 0.0687, 0.7066], ["O", "8f", 0.077, 0.4865, 0.3485], ["O", "8f", 0.0837, 0.1079, 0.4441], ["O", "8f", 0.1555, 0.2711, 0.6314], ["O", "8f", 0.1633, 0.2368, 0.9668], ["O", "8f", 0.2007, 0.133, 0.2104], ["O", "8f", 0.2018, 0.4047, 0.1729], ["O", "8f", 0.2416, 0.4192, 0.47]], "relaxed_in": "r²SCAN+U (U = 1.7 eV on Mn)", "before_relaxation": {"source": "a measured one from the Crystallography Open Database", "space_group": "C2/c", "cell": {"a": 17.612, "b": 9.135, "c": 9.481, "beta": 96.49}, "sites": [["Mn", "4e", 0, 0.1026, 0.25], ["Mn", "8f", 0.1745, 0.0279, 0.8651], ["Mn", "8f", 0.1818, 0.411, 0.8152], ["H", "8f", 0.014, 0.273, 0.987], ["H", "8f", 0.038, 0.46, 0.859], ["H", "8f", 0.07, 0.422, 0.284], ["H", "8f", 0.212, 0.374, 0.516], ["H", "8f", 0.2469, 0.131, 0.579], ["P", "8f", 0.0827, 0.1791, 0.5898], ["P", "8f", 0.1607, 0.2604, 0.1282], ["O", "8f", 0.012, 0.2841, 0.5809], ["O", "8f", 0.0759, 0.2659, 0.1579], ["O", "8f", 0.0771, 0.067, 0.7063], ["O", "8f", 0.0772, 0.4886, 0.3486], ["O", "8f", 0.0841, 0.1083, 0.4446], ["O", "8f", 0.1543, 0.2707, 0.6326], ["O", "8f", 0.1637, 0.2359, 0.9678], ["O", "8f", 0.2017, 0.1336, 0.2109], ["O", "8f", 0.2015, 0.4037, 0.1732], ["O", "8f", 0.2407, 0.4204, 0.4701]]}}, "values": {"formation_energy_eV_per_atom": -1.94, "energy_above_hull_meV_per_atom": 0, "band_gap_eV": 3.92, "gap_is_direct": false, "least_direct_gap_eV": 3.98, "density_g_per_cm3": 3.19, "volume_Å3_per_atom": 9.72, "magnetic_order": "ferrimagnetic", "kind_of_order_is_decided_in_this_method": false, "net_moment_μB_per_formula_unit": 5.0, "dimensions_of_bonding": 3, "is_polar": false, "nearest_neighbours_Å": {"H–O": 0.97, "P–O": 1.52, "Mn–O": 2.13}, "neighbours": {"Mn1 and Mn2": "6 O at 2.14 to 2.33 Å", "Mn3": "6 O at 2.13 to 2.30 Å [MnO₆ octahedron, angles 78 to 105°]", "H1, H3 and H4": "1 O at 0.98 to 1.01 Å, facing 1 O at 1.57 to 1.74 Å (O–H···O 162 to 179°)", "H2 and H5": "1 O at 0.97 to 0.98 Å, facing 1 O at 1.82 to 1.84 Å (O–H···O 152 to 155°)", "P1 and P2": "4 O at 1.52 to 1.58 Å", "O1": "1 H at 1.01 Å and 1 P at 1.58 Å", "O2 and O6": "1 P at 1.54 to 1.56 Å and 1 Mn at 2.18 to 2.25 Å (P–O–Mn 129 to 132°)", "O3, O5, O7, O8 and O9": "1 P at 1.52 to 1.55 Å and 2 Mn at 2.13 to 2.33 Å", "O4": "2 H at 0.97 and 0.98 Å (112° apart) and 1 Mn at 2.13 Å", "O10": "2 H at 0.98 and 0.99 Å (108° apart) and 2 Mn at 2.26 and 2.30 Å (Mn–O–Mn 111°)"}, "shortest_distances_of_other_pairs_Å": {"Mn–Mn": 3.36}, "lowest_mixture_of_other_formulas": [{"formula": "Mn7(HPO4)4(PO4)2", "space_group": "P-1", "share_of_atoms": 0.526, "formation_energy_eV_per_atom": -2.258, "structure_is_from": "the Materials Project"}, {"formula": "Mn3(PO4)2·4H2O", "space_group": "P2_1/c", "share_of_atoms": 0.321, "formation_energy_eV_per_atom": -1.797, "structure_is_by_analogy": true}, {"formula": "H2O", "space_group": "Cmc2_1", "share_of_atoms": 0.154, "formation_energy_eV_per_atom": -1.094, "structure_is_from": "the Materials Project"}], "energy_above_that_mixture_meV_per_atom": -8}, "measured": ["Measured at 298 K: a = 17.612 Å, b = 9.135 Å, c = 9.481 Å and β = 96.49° (Li et al., Dalton Transactions, 2014; COD 7031063). The relaxed volume is 0.1% larger. In the measured cell, the relaxed fractional coordinates put every atom but H within 0.04 Å of its measured place, and every H within 0.32 Å. A measured place of H is often rough, above all where it was found with X-rays, which hardly see H and put it too near the atom that it is bonded to.", "Measured: density 3.185 g/cm³ (hureaulite, single crystal, natural mineral, yellow crystals, specific gravity).", "Measured: density 3.19 g/cm³ (hureaulite, single crystal, natural, some Fe for Mn).", "Measured: volume 9.71 Å³/atom (298 K, diffraction)."], "notes_on_the_results": {"notes": ["DFT reaches this structure both by itself and after a learned potential has taken the relaxation's first steps. No distortion of lower symmetry was looked for, except any that an order of spins or orbitals brings, so the crystal may be unstable against one.", "Through its 6 O, Mn1 shares edges with 2 Mn, and corners with 6 P. Through its 6 O, Mn2 shares edges with 2 Mn, and corners with 2 Mn (Mn–O–Mn 108 to 111°) and 5 P. Through its 6 O, Mn3 shares an edge with 1 Mn, and corners with 2 Mn (Mn–O–Mn 108 to 111°) and 4 P. Through its 4 O, P1 shares corners with 5 Mn. Through its 4 O, P2 shares corners with 7 Mn.", "The relaxed crystal is itself among the listed phases, one from the Materials Project, and the Materials Project or the COD lists a sample in its space group.", "The magnetic order is undecided, since the lowest states are too close to rank with confidence.", "Occupations of the d shells' natural orbitals, out of 1 for each spin, with U = 1.7 eV on Mn: Mn1, majority 1.00 × 3, 0.99 × 2 and minority 0.08, 0.07, 0.02 × 3; Mn2, majority 1.00 × 3, 0.99 × 2 and minority 0.08, 0.07, 0.02 × 3; Mn3, majority 1.00 × 3, 0.99 × 2 and minority 0.09, 0.07, 0.02 × 3.", "The band gap is indirect, from the zone-boundary point k = (1, 0, 0) to Γ. Both edges of the gap belong to the majority spin. The least direct gap within one spin lies at Γ. Here k is in the reciprocal axes of the conventional cell."]}, "run_times": {"relaxation_and_ground_state": ["The learned potential PET-OMat, first guess at the structure, which DFT may not use (78 atoms): 21 s on 4 vCPUs (AMD EPYC).", "r²SCAN+U single point, 85 runs (spin-polarised): from 15 s (78 atoms, 18 k-points, light settings) to 1.9 min (78 atoms, 50 k-points) on 16 vCPUs (AMD EPYC), summing to 44 min.", "r²SCAN+U relaxation, 2 runs (78 atoms, spin-polarised): 39 s (9 k-points, 9 steps) and 64 s (18 k-points, 7 steps) on 16 vCPUs (AMD EPYC).", "r²SCAN+U single point with band energies, 3 runs (78 atoms, 50 k-points, spin-polarised): from 58 s (bands at 11 k-points) to 1.9 min (bands at 58 k-points) on 16 vCPUs (AMD EPYC), summing to 4.1 min.", "Together these used 13 vCPU-hours."]}}